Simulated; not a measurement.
{"formula": "La2PtSi", "space_group": "P2_1/m", "property": "orbital make-up of the electronic states", "method": {"name": "r²SCAN, with Löwdin's projections of the states", "program": "our DFT code", "known_error": "In our tests on 61 crystals, our DFT code and VASP agreed within 0.05 eV on a centre and 1 point on a share nine times in ten, but another choice of orbitals often changes a share by 10 to 60% of itself, and typically moves a centre by 0.1 eV, or by 0.3 for an early metal's d and 0.7 for a metal's p."}, "notes": ["Our DFT code projects the states on free atoms' orbitals, made orthogonal by Löwdin's method, and our own script averages over energy, so counts and shares are approximate.", "A shell's centre is the mean energy of the middle 80% of its filled states, over all its element's atoms, and its marks are the means around their 10% and 90% points. Its count includes its share of the bonds, so a formally empty shell has one too.", "Energies are from the Fermi level, and states are counted down to −12 eV, or −17 for La 5d and Si 3p. A shell may have gaps between its marks, so its centre is a mean and needn't be a level. Weight in a distant band can pull a mark far out, and the centre too.", "Densities of states are of both spins, and are converged to about 5%, except beside narrow peaks and in dips. Those at the Fermi level are averaged over about 0.1 eV, so beside a steep edge they take in its tail.", "The rest of the states lies in shells that aren't named, such as most elements' outer s, or in no orbital, as between the atoms. Most metals' empty p shells aren't projected on, so their neighbours' counts and shares take in part of that weight.", "The d shell of La is wide enough to take in part of the neighbours' states, so its weight in the filled states and at the Fermi level can be too high.", "The f shell of La is empty in the free atom, so its count is mixed in from other states, and its weight in the filled states and at the Fermi level depends much on the projection.", "These states are calculated without spin–orbit coupling, which would split Pt 5d."], "structure": {"cell": {"a": 5.953, "b": 4.372, "c": 8.478, "beta": 109.08}, "sites": [["La", "2e", 0.1966, 0.25, 0.4164], ["La", "2e", 0.7163, 0.25, 0.9387], ["Pt", "2e", 0.1549, 0.25, 0.7848], ["Si", "2e", 0.6422, 0.25, 0.2895]], "relaxed_in": "r²SCAN", "starting_structure": "a calculated one from the Alexandria database"}, "values": {"filled_shells": {"La 5d": {"electrons_per_atom": 2.1, "centre_eV": -2.22, "lower_mark_eV": -5.7, "upper_mark_eV": -0.4}, "La 4f": {"electrons_per_atom": 0.2, "centre_eV": -1.75, "lower_mark_eV": -4.2, "upper_mark_eV": -0.3}, "Pt 5d": {"electrons_per_atom": 8.9, "centre_eV": -3.54, "lower_mark_eV": -4.2, "upper_mark_eV": -2.4}, "Si 3p": {"electrons_per_atom": 3.0, "centre_eV": -2.09, "lower_mark_eV": -4.4, "upper_mark_eV": -0.5}}, "states_at_the_fermi_level_per_eV_per_atom": 0.5, "mean_states_per_eV_per_atom_in_ranges_from_the_fermi_level": {"−1.5 to 0 eV": 0.73, "−0.3 to 0 eV": 0.51, "0 to 0.3 eV": 0.81, "0 to 1.5 eV": 0.9}, "shares_at_the_fermi_level_percent": {"La 5d": 58, "Si 3p": 15, "La 4f": 7, "Pt 5d": 6, "the rest": 14}, "states_at_the_fermi_level_per_eV_per_atom_of_its_element": {"La 5d": 0.58, "La 4f": 0.069, "Pt 5d": 0.12, "Si 3p": 0.29}}, "ground_state": {"method": "r²SCAN", "program": "our DFT code", "energy_above_hull_meV_per_atom": 43, "magnetic_order": "none"}, "notes_on_the_results": {"notes": ["Within 1.5 eV of the Fermi level the density of states, per eV and atom and averaged over about 0.1 eV, is highest (1.17) at +0.30 eV. Within 1.5 eV of the Fermi level it is lowest (0.48) at −0.10 eV.", "The remaining notes are on the crystal's structure and ground state.", "Another structure of this formula, one from Alexandria in space group Amm2, lies 18 meV per atom below the crystal."]}, "run_times": {"this_property": ["Our DFT code, r²SCAN single point with density of states (8 atoms, 280 k-points, 1,440-point k-mesh for the density of states): 41 s on 16 vCPUs (Intel Xeon)."]}}